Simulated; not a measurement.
{"formula": "BaSrPd", "space_group": "Imma", "property": "optical response and colour of a metal", "method": {"name": "r²SCAN", "program": "dft", "known_error": "In our tests on 21 metals, its reflectance near 633 nm missed the measured one by 4 percentage points in the median, but by 19 to 28 in copper, TiN and AuAl₂, and in an earlier test by 38 in VN."}, "notes": ["The spectrum is that of independent particles, without local fields or spin–orbit coupling. The free electrons' damping isn't calculated, but taken as 0.1 eV. The transitions between bands are smeared by 0.1 eV, and their lifetimes, which would smooth peaks and dips, are left out.", "A reflectance is a flat surface's at normal incidence, and the colour is that of its mirror reflection in daylight. They and ε are means over polarisations. The film is free-standing and has that mean ε, and the sunlight is AM1.5G. The sphere is far smaller than the wavelength, and a value for a range is a mean over photon energy.", "The lowest plasmon is taken as the first energy at which ε₁ rises through zero with an ε₂ under 2, or under 5 if that zero is sharp. The strongest peak of energy loss can lie far higher."], "structure": {"cell": {"a": 6.156, "b": 6.318, "c": 13.186}, "sites": [["Ba", "4e", 0, 0.25, 0.1099], ["Sr", "4e", 0, 0.25, 0.6404], ["Pd", "4e", 0, 0.25, 0.8721]], "relaxed_in": "r²SCAN", "starting_structure": "a calculated one from the Alexandria database"}, "values": {"unscreened_plasma_energy_of_free_electrons_eV": 2.24, "least_unscreened_plasma_energy_over_polarisations_eV": 2.09, "polarisation_of_plasmon_and_onset": "along c", "lowest_plasmon_eV": 6.2, "interband_onset_eV": null, "reflectance_percent": {"450 nm": 36, "550 nm": 49, "633 nm": 52, "650 nm": 54}, "permittivity_at_633_nm": {"ε1": -3.9, "ε2": 8.8}, "interband_ε2": {"0.5 eV": 34, "0.75 eV": 28, "1 eV": 25, "1.25 eV": 17, "1.5 eV": 15, "2 eV": 8.5, "3 eV": 4.7, "5 eV": 2.2}, "plasmonic_quality_−ε1/ε2_at_633_nm": 0.44, "colour_CIELAB": {"L*": 75, "a*": 0, "b*": 14, "C*": 14}, "sunlight_absorbed_by_an_opaque_piece_percent": 48, "daylight_through_a_10_nm_film_percent": 52, "width_of_hyperbolic_range_eV": 0.0, "absorption_of_a_small_sphere_in_water_um2_per_um3": {"400 to 700 nm": 39, "700 to 1350 nm": 9.0}, "mean_interband_ε2_from_800_to_2500_nm": 23}, "ground_state": {"method": "r²SCAN", "program": "dft", "energy_above_hull_meV_per_atom": 30, "magnetic_order": "none"}, "notes_on_the_results": {"notes": ["The free electrons' plasma energy is 2.24 eV (2.2 along a, 2.1 along b and 2.4 along c). The plasmon is given for light polarised along c, where the crystal conducts best. That polarisation's ε₁ first rises through zero at 0.67 eV, but with an ε₂ of 31 that is too damped to count as a plasmon. The lowest zero that is sharp, or has little loss, is the plasmon at 6.20 eV. By axis, the lowest plasmons are: 5.68 eV (a zero at 0.45 eV is too damped) along a, 6.18 eV (a zero at 0.62 eV is too damped) along b and 6.20 eV (a zero at 0.67 eV is too damped) along c.", "For light polarised along c, the ε₂ of the transitions between bands is already over 1 at 0.3 eV, the lowest energy that is looked at, so no onset is given. A clear window, in which it stays under 1 just above the plasmon, is looked for only where the plasmon lies under 5 eV.", "At 633 nm, depending on the polarisation, it reflects 51% along a, 55% along b and 51% along c, a contrast of 4 points.", "Between 0.5 and 5 eV, a small sphere of it in water absorbs with its most prominent peak at 4.82 eV, where its cross-section for each volume is 110 μm² per μm³ and ε is −1.8 + 2.4i for the polarisation that absorbs most. The sphere's plasmon needs ε₁ near −3.5 and a small ε₂.", "From 2.91 eV to 4.09 eV, ε₁ is negative for one polarisation and positive for another, and that is the widest of several such stretches. But to count as hyperbolic it has to be larger in size than ε₂ in both, and no such range is 0.05 eV wide. Within that stretch it comes nearest at 3.43 eV, where ε is 0.94 + 4.2i along a, −1.8 + 7.6i along b and −0.42 + 4.2i along c."]}, "run_times": {"this_property": ["r²SCAN single point with independent-particle optics (6 atoms, 245 k-points, 136 bands, k·p interpolation between the k-points): 2.0 min on 4 vCPUs (Intel Xeon)."]}}